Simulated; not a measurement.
{"formula": "Ca3Ti2O7", "space_group": "Cmc2_1", "property": "electronic permittivity and Born charges", "method": {"name": "HSE06 perturbation theory, with the ions held, on the structure from r²SCAN", "program": "dft", "known_error": "In our tests of HSE06 on 19 crystals without moments, the electronic permittivity was typically 2% from the measured one, and at worst 35% too low."}, "notes": ["The indices and the reflectance, at normal incidence, hold well below the gap and above the vibrations, and the polarisability is by Clausius and Mossotti's relation. A single permittivity is a mean over directions, and the single index and the reflectance follow from the mean electronic permittivity. The principal indices are listed lowest first, and the birefringence is their spread.", "Tensors have x along a and y in the plane of a and b, and a Born tensor is that of the atom at its site's listed position, with a row for each direction of the field. An element's sites are numbered in the structure's order.", "The structure's stability wasn't tested in HSE06.", "The remaining notes are on the crystal's structure and ground state.", "The gap in r²SCAN is typically 20 to 30% too narrow, by our tests."], "structure": {"cell": {"a": 19.387, "b": 5.406, "c": 5.451}, "sites": [["Ca", "4a", 0, 0.2463, 0], ["Ca", "8b", 0.1876, 0.2415, 0.076], ["Ti", "8b", 0.0996, 0.2499, 0.5438], ["O", "4a", 0, 0.3214, 0.5517], ["O", "8b", 0.0843, 0.0388, 0.2446], ["O", "8b", 0.1121, 0.4601, 0.8241], ["O", "8b", 0.1976, 0.1862, 0.5164]], "relaxed_in": "r²SCAN", "starting_structure": "a calculated one from the Materials Project"}, "values": {"electronic_permittivity": 4.43, "refractive_index": 2.1, "principal_refractive_indices": [2.09, 2.106, 2.115], "birefringence": 0.026, "reflectance_below_the_gap": 0.126, "electronic_polarisability_Å3_per_formula_unit": 18.2, "electronic_permittivity_tensor": [[4.37, 0, 0], [0, 4.47, 0], [0, 0, 4.44]], "born_charges_e": [{"site": "Ca1", "mean": 2.34, "tensor": [[2.14, 0, 0], [0, 2.48, -0.17], [0, -0.12, 2.41]]}, {"site": "Ca2", "mean": 2.46, "tensor": [[2.76, 0.14, -0.1], [-0.01, 2.33, -0.03], [0.06, -0.1, 2.28]]}, {"site": "Ti", "mean": 6.11, "tensor": [[5.66, -0.48, -0.17], [0.39, 6.39, 0.48], [-0.12, -0.35, 6.29]]}, {"site": "O1", "mean": -2.8, "tensor": [[-4.58, 0, 0], [0, -2.01, -0.01], [0, 0.14, -1.82]]}, {"site": "O2", "mean": -2.83, "tensor": [[-1.67, 0, 0.01], [0.05, -3.44, -1.44], [-0.02, -1.5, -3.38]]}, {"site": "O3", "mean": -2.89, "tensor": [[-1.6, -0.02, -0.09], [-0.04, -3.52, -1.6], [-0.1, -1.6, -3.56]]}, {"site": "O4", "mean": -2.61, "tensor": [[-3.93, 0.17, 0.08], [0.21, -2.0, 0], [0.06, 0.06, -1.92]]}]}, "measured": ["Measured: refractive index 2.22 (at 589 nm, greatest principal value, annealed at 1200 C).", "Measured: refractive index 2.22 (at 589 nm, greatest principal value)."], "ground_state": {"method": "r²SCAN", "program": "dft", "energy_above_hull_meV_per_atom": 11, "magnetic_order": "none"}, "run_times": {"this_property": ["HSE06 single point (24 atoms, 20 k-points): 53 s on 16 vCPUs (AMD EPYC).", "HSE06 DFPT permittivity and Born charges with their ground state (24 atoms, 20 k-points): 6.3 min on 16 vCPUs (AMD EPYC).", "Together these used 1.9 vCPU-hours."]}}